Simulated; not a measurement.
{"formula": "Hf2Te3", "space_group": "P-1", "property": "plasma frequency and Fermi velocity", "method": {"name": "r²SCAN+rVV10", "program": "The DFT code and BoltzTraP2 26.3.1", "known_error": "In our tests on 28 metals, its plasma frequencies missed the measured ones by 13% in the median and were mostly too high, most of all in the magnets Fe and FeSn, at 1.7 and 2.6 times the measured."}, "notes": ["BoltzTraP2 interpolated the bands from 1586 irreducible k-points. The sums over the Fermi surface are at 300 K, without spin–orbit coupling. The plasma frequency is Drude's, unscreened. All electrons are taken to have one mean free path λ, which isn't calculated. Correlations that make electrons heavier are left out."], "structure": {"cell": {"a": 7.713, "b": 8.084, "c": 9.525, "alpha": 90.73, "beta": 104.78, "gamma": 105.83}, "sites": [["Hf", "2i", 0.008, 0.2428, 0.0173], ["Hf", "2i", 0.3331, 0.8366, 0.8366], ["Hf", "2i", 0.3431, 0.1135, 0.3352], ["Hf", "2i", 0.3495, 0.5616, 0.3544], ["Te", "2i", 0.0501, 0.5055, 0.7975], ["Te", "2i", 0.0608, 0.0258, 0.7942], ["Te", "2i", 0.2555, 0.31, 0.541], ["Te", "2i", 0.2643, 0.8174, 0.5218], ["Te", "2i", 0.3883, 0.8367, 0.1487], ["Te", "2i", 0.406, 0.3628, 0.1271]], "relaxed_in": "r²SCAN+rVV10", "starting_structure": "a guess, made by putting other elements into another crystal's structure, and relaxing or resizing it with learned potentials"}, "values": {"plasma_frequency_eV": 1.91, "rms_fermi_velocity_1e5_m_per_s": 2.87, "resistivity_times_mean_free_path_1e-16_ohm_m2": 41.4, "lowest_plasma_frequency_eV": 1.4, "highest_plasma_frequency_eV": 2.23, "resistivity_times_mean_free_path_along_best_axis_1e-16_ohm_m2": 30.9, "resistivity_times_mean_free_path_along_worst_axis_1e-16_ohm_m2": 71.7}, "ground_state": {"method": "r²SCAN+rVV10", "program": "dft", "energy_above_hull_meV_per_atom": 17, "magnetic_order": "none"}, "notes_on_the_results": {"notes": ["The plasma frequency is 2.23 eV at 17° from [111], 2.00 at 12° from [1−11] and 1.40 at 15° from [11−1], with a root mean square of 1.91. On their own k-mesh, these sums have 0.47 states per eV and atom at the Fermi level.", "The resistivity times λ is 30.9 × 10⁻¹⁶ Ω m² at 20° from [111], 38.2 at 9° from [1−11] and 71.7 at 19° from [11−1], with a harmonic mean of 41.4.", "The remaining notes are on the crystal's structure and ground state.", "Another structure of this formula, one from the Materials Project in space group R-3, lies 6 meV per atom below the crystal."]}, "run_times": {"this_property": ["r²SCAN+rVV10 single point with band energies, 8 runs (20 atoms, 80 k-points): from 68 s (bands at 74 k-points) to 4.2 min (bands at 793 k-points) on 16 vCPUs (Intel Xeon), summing to 24 min.", "BoltzTraP2, band interpolation and Boltzmann transport, 4 runs (20 atoms): from 3 s (7 bands, 74 irreducible k-points) to 12 s (8 bands, 1,586 irreducible k-points) on 4 vCPUs (AMD EPYC), summing to 22 s.", "Together these used 6.4 vCPU-hours."]}}